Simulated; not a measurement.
{"formula": "Ca2AgCoF8", "space_group": "Cmmm", "property": "lattice thermal conductivity", "of": {"temperature_K": 300}, "method": {"name": "harmonic phonons by finite displacements in r²SCAN+U", "program": "Our DFT code for the forces and phonopy 4.13 for the interpolation, with our own scripts for the force constants and sums", "known_error": "In our tests of r²SCAN, 11 of 136 crystals with a measured structure had an imaginary mode, and in 7 crystals whose lowest mode was at 20i to 73i cm⁻¹, VASP's lay within 9 cm⁻¹ of it."}, "notes": ["The electrons are smeared by 0.15 eV, which weakens any anomaly that comes from the Fermi surface.", "r²SCAN can invent an imaginary mode in a magnetic metal: in our test it gave a stable ferromagnet (hcp Co) a large one, in two programs.", "The k-points can move a metal's low modes far: in our tests a denser mesh raised one by half in one metal, and made a large imaginary one real in another.", "Wavevectors q are in the reciprocal axes of the conventional cell.", "The remaining notes are on the crystal's structure and ground state.", "r²SCAN+U can choose the wrong magnetic order, or give one to a crystal that really has none."], "caution": "The crystal's structure or ground state is in some doubt; see the notes after the results.", "values": {"conductivity_W_per_m_K": null}, "structure": {"cell": {"a": 6.942, "b": 7.083, "c": 7.07}, "sites": [["Ag", "2a", 0, 0, 0], ["Ca", "4l", 0, 0.5, 0.2572], ["Co", "2d", 0, 0, 0.5], ["F", "4g", 0.3076, 0, 0], ["F", "4h", 0.2882, 0, 0.5], ["F", "8n", 0, 0.1851, 0.2925]], "relaxed_in": "r²SCAN+U (U = 2.3 eV on Co)", "starting_structure": "a calculated one from the Alexandria database"}, "ground_state": {"method": "r²SCAN+U", "program": "our DFT code", "energy_above_hull_meV_per_atom": 58, "magnetic_order": "ferromagnetic", "kind_of_order_is_decided_in_this_method": false}, "notes_on_the_results": {"notes": ["No conductivity was calculated, since the Boltzmann equation needs every phonon to be real.", "There are imaginary modes at 1 of the 6 wavevectors that were calculated. The lowest calculated mode is 28i cm⁻¹ at the zone-boundary point q = (1, 0, 0). It has 60% of its kinetic energy on F and 40% on Ca. So the crystal, as calculated, would distort at 0 K, unless zero-point motion prevents it. Heat can make such a structure stable, which harmonic phonons can't show.", "The remaining notes are on the crystal's structure and ground state.", "The magnetic order is undecided, since the lowest states are too close to rank with confidence.", "The crystal comes out as a metal with its U, which suits insulators: a U favours moments, and an order of charges or orbitals that would open a gap can be missed."]}, "run_times": {"this_property": ["Our DFT code, r²SCAN+U single point, 75 runs (spin-polarised): from 22 s (12 atoms, 480 k-points) to 4.5 min (24 atoms, 384 k-points) on 16 vCPUs (AMD EPYC), summing to 2.7 h.", "phonopy, phonon spectrum and thermal properties from given force constants (12 atoms): 2 s on 4 vCPUs (AMD EPYC).", "phonopy, phonon density of states from given force constants (12 atoms): 2 s on 4 vCPUs (AMD EPYC).", "Together these used 44 vCPU-hours."]}}